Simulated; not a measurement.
{"reaction": "[TiOF₄]²⁻ + HF ⇌ [TiF₅(OH)]²⁻", "what": "Exchange of hydroxide, oxide or water for HF, to give Ti(IV) with 5 × fluoride, at a net charge of −2", "ligand": {"name": "fluoride", "as_a_neutral_molecule": "HF", "SMILES_without_its_movable_protons,_and_with_its_donors_numbered": "[F-:1]"}, "about": "An equilibrium in water at 25 °C and infinite dilution, of the sort that decides what wet etches, cleans and polishes dissolve and keep in solution. A complex here has one central atom, and is given in its lowest form found, with whatever number of bound waters that has. Ions and ligands are crossed to fill series, so many of these species would really precipitate, polymerise or react further, or form too slowly to be seen, and none of that is considered.", "series": ["Exchange of hydroxide, oxide or water for HF, to give M(IV) with 5 × fluoride, at a net charge of −2", "Exchange of hydroxide, oxide or water for L, with a charge of 0, to give Ti(IV) with 5 × L, at a net charge of −2", "Exchange of hydroxide, oxide or water for HF, to give Ti(IV) with n × fluoride, at a net charge of −2", "Exchange of hydroxide, oxide or water for HF, to give Ti(IV) with 5 × fluoride, at a net charge of q"], "method": {"solvent": "There are two models of the water, both inside a continuum. The fuller one gives each solute 12 explicit outer waters, beyond any that are bound to its centre. The other has no outer waters. The continuum has no hydrogen bonds, and hydrates small or highly charged ions too weakly, so without outer waters a reaction that neutralises charge is often too favourable by many powers of ten.", "structures": "The learned potential OrbMol-v2, with a cheap continuum and corrections from DFT, searched the number of bound waters, the donors, the protons' places, the shape and the conformation. The lowest forms were then relaxed in B3LYP-D4 by PySCF, in C-PCM water with SMD's radii, with def2-SVP on H to F, def2-TZVP on heavier atoms (less the main groups' f functions), and diffuse functions on N, chalcogens and halogens. They were ranked by their free energy in ωB97M-V, the main method, less 8 kJ/mol for each bound water, which is our estimate of its gain from outer waters. The lowest was given outer waters, as were any close second and any likely form with one or two more bound waters, which may last only among outer ones. The lowest of those was then taken, by that method and the potential's vibrations, or by DFT's own where those were in doubt. It's used in every method. The model with no outer waters uses the form from which that cluster was begun, which needn't be its own lowest. Except under its clusters, a species is described below as it is with no outer waters.", "outer_waters": "The learned potential searched about 250 arrangements of the outer waters on that form, and B3LYP-D4 relaxed the whole of the likeliest cluster in which the solute keeps its protons and ligands. Its vibrations are from one-sided differences of DFT's forces, less the potential's estimate of their anharmonic error. A solute X has the chemical potential of X(H₂O)₁₂, less that of (H₂O)₁₂ at a twelfth of the liquid's concentration. One minimum so stands for the liquid's many arrangements. Bound waters may come off as it relaxes, which leaves more than 12 outer ones, and those further ones are subtracted at water's own chemical potential. The solute's conformation isn't searched again among the waters, so it may keep an inner hydrogen bond that they would really open. A free ligand, or an ion with only water's ligands, usually has the mean of two or three independent searches. Any CCSD(T) value with outer waters is ωB97M-V's, plus what CCSD(T) changes in the reaction without them, in which each proton is for this counted as H₃O⁺ less H₂O. There is none if a species has another form among the waters.", "free_energies": "All methods share the terms for nuclear motion: a rigid rotor with B3LYP-D4's unscaled harmonic vibrations, from differences of its forces, with Grimme's free-rotor entropy for modes under about 100 cm⁻¹. Small imaginary wavenumbers, which waters' nearly free turns often give, count as real. The terms include the spin's multiplicity and the symmetry number, which for a complex and its clusters is that of its donors on the nearest ideal polyhedron, halved if it's chiral and its ligand isn't. A linear complex has the whole molecule's, if that is larger. Other forms, conformers and orbital degeneracy aren't counted. Solutes are at 1 mol/L, and water is the pure liquid.", "stand_ins": "So it searched again, with a closed-shell element standing in for the centre, for the forms and outer waters of [TiOF₄]²⁻, and for the forms and outer waters of [TiF₅(OH)]²⁻. DFT relaxed both results with the real element, and the second was taken if it was clearly lower or a new form.", "energies": "Final energies are single points by PySCF, in the def2-TZVPD basis with density fitting, in SMD's continuum of water at 25 °C, with SMD18's radii for Br and I and at least 2 Å for each metal. Elements past Kr have def2's scalar-relativistic core potentials, and there is no other relativity, no spin–orbit coupling and no counterpoise correction. The second continuum is C-PCM, with 1.2 times the van der Waals radii (1.32 Å for H, and at least 2.4 Å for metals) and no surface tensions. The values in a vacuum are on the same structures. There most ions with two or more negative charges don't bind their last electrons, which only the basis holds in. CCSD(T) is a composite estimate of its basis limit in a vacuum, with ωB97M-V's solvation energy added: Hartree–Fock in quadruple zeta, MP2's correlation extrapolated from triple and quadruple zeta (both by PySCF), and Psi4's DLPNO-CCSD(T) less its local MP2 in triple zeta, with its normal cut-offs, but for a tight one on pairs and looser ones on triples. The bases are jun-cc-pV(n+d)Z for H, B to F and Al to Cl, cc-pwCVnZ for the d block, and aug-cc-pwCVnZ less its highest diffuse shell for the heavier p block, with core potentials from Cu on. The d block's outer cores and the heavier p block's d shells are correlated, and other cores are frozen. On 14 small reactions of ours, the local approximation was 0.014 eV (0.6% of their mean size) from canonical CCSD(T) on average, and at most 0.04 eV (3%), and bound every complex a little too weakly. The local approximation can err more for a metal's oxo ions than for other species. On seven such reactions it was within 0.04 eV of canonical CCSD(T) for four, and off by 1.0, 2.2 and 2.3 powers of ten for the rest, the last being for HMnO₄'s pKa with no outer waters, which it puts at −2.0 against the canonical −4.3 (about 50% off).", "water": "With outer waters, a water molecule's chemical potential is the step from (H₂O)₁₂ to (H₂O)₁₃, by the means of about 16 searches of each. Without them, it's that of one molecule in the continuum, at 55.34 mol/L.", "properties": "Charges, spins and Wiberg's bond orders are of ωB97M-V's orbitals in SMD, in intrinsic atomic orbitals that are built on the free atoms' Hartree–Fock orbitals. The frontier levels are that calculation's too, where the lowest empty one is often a diffuse state, and the dipole is about the centre of mass.", "tests": "Of 464 species that were searched again with twice the starts, 13 came out over 14 kJ/mol lower with outer waters, which is 2.5 powers of ten in a constant, and 13 as much higher. The largest fall was 25 kJ/mol. Of 925 searches of outer waters on ions that had several, 1 ended over 25 kJ/mol above their middle one, or the lower of two. Such a stray is left out, but wouldn't be noticed in a complex with a ligand, which nearly always has only one. In 189 reactions with no outer waters, ωB97M-V/def2-QZVPPD was 2.9 kJ/mol from the main method on average (4.2% of their free energies' mean size). In 189 reactions with no outer waters, ωB97M-V by Psi4 was 0.9 kJ/mol from the main method on average (1.3% of their free energies' mean size).", "runs": "The runs below include those on rival forms, whose warnings needn't apply to the forms that are used."}, "results": [{"model": "with 12 outer waters", "equation": "[TiOF₄]²⁻ + HF ⇌ [TiF₅(OH)]²⁻", "known_error": "We found too few measured constants of this sort to check it. As a rough guide, this is the check of our binding constants. Against 553 binding constants that were measured, or follow from measured constants, ωB97M-V's values with 12 outer waters were 2.5 powers of ten off on average (50% of their mean size), with a mean error of +1.8.", "scatter": "Independent searches of one solute's outer waters scatter by about 6 kJ/mol, which here is a standard deviation of about 1.5 in the value.", "log₁₀ K of exchange": {"ωB97M-V": 6.9, "PBE0-D3(BJ)": 4.6, "r²SCAN-D4": 5.8, "CCSD(T)": 2.4}, "agreement": "The 4 methods agree in sign, and span 4.5, or 65% of ωB97M-V's value. They share the structures and the model of the water, whose errors aren't in that spread."}, {"model": "with no outer waters", "equation": "[TiOF₄]²⁻ + HF ⇌ [TiF₅(OH)]²⁻", "known_error": "We found too few measured constants of this sort to check it. As a rough guide, this is the check of our binding constants. Against 553 binding constants that were measured, or follow from measured constants, ωB97M-V's values with no outer waters were 9.3 powers of ten off on average (185% of their mean size), with a mean error of +9.3.", "log₁₀ K of exchange": {"ωB97M-V": 9.1, "PBE0-D3(BJ)": 8.2, "r²SCAN-D4": 10.5, "LC-ωPBE-D3(BJ)": 7.9, "CCSD(T)": 4.6}, "agreement": "The 5 methods agree in sign, and span 5.9, or 65% of ωB97M-V's value. They share the structures and the model of the water, whose errors aren't in that spread.", "in_another_continuum": {"ωB97M-V in C-PCM": 10.0}}], "free_energy's_parts_kJ_per_mol": {"ωB97M-V energy in a vacuum": -119.3, "ωB97M-V SMD solvation": 30.3, "B3LYP-D4 nuclear motion, with spin and symmetry": 37.3, "total with no outer waters": -51.7, "ωB97M-V change to the model with outer waters": 12.2, "total with 12 outer waters": -39.6}, "species": [{"species": "[TiOF₄]²⁻", "spin": "singlet", "coordination_number": 5, "shape": "distorted square pyramidal", "bonds_to_the_centre": [{"donor": "F", "B3LYP-D4_lengths_Å": [1.914, 1.915, 1.915, 1.916], "ωB97M-V_bond_orders": [0.54, 0.54, 0.54, 0.54]}, {"donor": "O", "B3LYP-D4_lengths_Å": [1.675], "ωB97M-V_bond_orders": [1.71]}], "ωB97M-V_charges_e": {"Ti": 1.5, "F, on average": -0.66, "O": -0.86}, "ωB97M-V_levels_eV": {"highest filled": -10.432, "lowest empty": 0.978}, "ωB97M-V_dipole_D": 2.4, "ωB97M-V_SMD_solvation_energy_kJ_per_mol": -882.7, "CCSD_T1_diagnostic": 0.0243, "B3LYP-D4_zero_point_energy_kJ_per_mol": 26.4, "symmetry_number": 4, "searched": {"relaxations by the learned potential": 528, "constitutions ranked by DFT": 17, "forms that DFT began to relax": 22}, "other_forms": [{"form": "[TiF₄(OH)₂]²⁻", "spin": "singlet", "shape": "octahedral", "donors": {"F": 4, "OH": 2}, "free_energy_above_it_with_no_outer_waters_kJ_per_mol": {"ωB97M-V": 13.2, "PBE0-D3(BJ)": 17.7, "r²SCAN-D4": 7.2, "LC-ωPBE-D3(BJ)": 22.9}}], "forms_compared_with_outer_waters": {"about": "Each is from its own search, and as DFT left it. Their free energies are by ωB97M-V and the learned potential's vibrations, and are unsure by about 10 kJ/mol. ", "forms": [{"form": "[TiOF₄]²⁻", "spin": "singlet", "shape": "square pyramidal", "donors": {"F": 4, "O": 1}, "free_energy_kJ_per_mol": 0}, {"form": "[TiF₄(OH)₂]²⁻", "spin": "singlet", "shape": "octahedral", "donors": {"F": 4, "OH": 2}, "free_energy_kJ_per_mol": 19}]}, "its_clusters_with_outer_waters": [{"hydrogen_bonds_given_to_the_outer_waters": 0, "hydrogen_bonds_taken_from_them": 8, "ωB97M-V_charge_on_them_e": -0.45, "B3LYP-D4_bonds_to_the_centre_Å": {"F": [1.901, 1.902, 1.908, 1.929], "O": [1.679]}, "ωB97M-V_chemical_potential_less_that_with_no_outer_waters_kJ_per_mol": -23.8}]}, {"species": "HF", "spin": "singlet", "most_positive_proton": {"on": "F", "ωB97M-V_charge_e": 0.511, "B3LYP-D4_bond_length_Å": 0.936}, "ωB97M-V_most_negative_donor's_charge_e": -0.51, "ωB97M-V_levels_eV": {"highest filled": -14.327, "lowest empty": 2.126}, "ωB97M-V_dipole_D": 2.17, "ωB97M-V_SMD_solvation_energy_kJ_per_mol": -17.9, "CCSD_T1_diagnostic": 0.01, "B3LYP-D4_zero_point_energy_kJ_per_mol": 23.4, "symmetry_number": 1, "searched": {"relaxations by the learned potential": 88, "constitutions ranked by DFT": 1, "forms that DFT began to relax": 1}, "its_clusters_with_outer_waters": [{"hydrogen_bonds_given_to_the_outer_waters": 1, "hydrogen_bonds_taken_from_them": 2, "ωB97M-V_charge_on_them_e": 0.17, "ωB97M-V_chemical_potential_less_that_with_no_outer_waters_kJ_per_mol": -12.1}, {"hydrogen_bonds_given_to_the_outer_waters": 1, "hydrogen_bonds_taken_from_them": 1, "ωB97M-V_charge_on_them_e": 0.16, "ωB97M-V_chemical_potential_less_that_with_no_outer_waters_kJ_per_mol": -9.1}, {"hydrogen_bonds_given_to_the_outer_waters": 1, "hydrogen_bonds_taken_from_them": 2, "ωB97M-V_charge_on_them_e": 0.17, "ωB97M-V_chemical_potential_less_that_with_no_outer_waters_kJ_per_mol": -8.6}]}, {"species": "[TiF₅(OH)]²⁻", "spin": "singlet", "coordination_number": 6, "shape": "octahedral", "opposite_each_other": ["F and F", "F and F", "F and OH"], "bonds_to_the_centre": [{"donor": "F", "B3LYP-D4_lengths_Å": [1.882, 1.892, 1.897, 1.897, 1.916], "ωB97M-V_bond_orders": [0.63, 0.61, 0.6, 0.6, 0.57]}, {"donor": "OH", "B3LYP-D4_lengths_Å": [1.917], "ωB97M-V_bond_orders": [0.76]}], "ωB97M-V_charges_e": {"Ti": 1.63, "F, on average": -0.62, "OH": -0.52}, "most_positive_proton": {"on": "O", "ωB97M-V_charge_e": 0.384, "B3LYP-D4_bond_length_Å": 0.969}, "ωB97M-V_levels_eV": {"highest filled": -10.53, "lowest empty": 0.939}, "ωB97M-V_dipole_D": 2.33, "ωB97M-V_SMD_solvation_energy_kJ_per_mol": -870.4, "CCSD_T1_diagnostic": 0.0218, "B3LYP-D4_zero_point_energy_kJ_per_mol": 57.3, "symmetry_number": 4, "searched": {"relaxations by the learned potential": 704, "constitutions ranked by DFT": 12, "forms that DFT began to relax": 12}, "B3LYP-D4_harmonic_wavenumbers_cm⁻¹": "132 140 148 213 258 263 266 269 275 292 415 431 480 491 503 577 611 3809", "B3LYP-D4_atoms_Å": "Ti 0.000 0.000 0.000; F 0.460 1.780 -0.399; F 0.071 0.399 1.854; F -0.392 -1.807 0.399; F -1.866 0.425 0.076; F -0.252 -0.348 -1.848; O 1.860 -0.458 -0.070; H 2.074 -1.389 0.093", "its_clusters_with_outer_waters": [{"hydrogen_bonds_given_to_the_outer_waters": 1, "hydrogen_bonds_taken_from_them": 8, "ωB97M-V_charge_on_them_e": -0.36, "B3LYP-D4_bonds_to_the_centre_Å": {"F": [1.846, 1.879, 1.934, 1.939, 1.964], "OH": [1.856]}, "ωB97M-V_chemical_potential_less_that_with_no_outer_waters_kJ_per_mol": -21.6}], "the_first_cluster's_B3LYP-D4_atoms_Å": "Ti 0.000 0.000 0.000; F 0.620 1.722 -0.239; F 0.001 0.233 1.950; F -0.787 -1.745 0.309; F -1.812 0.672 0.056; F -0.181 -0.280 -1.850; O 1.717 -0.699 0.077; H 1.966 -1.549 0.506; O 4.793 -2.962 -0.110; H 3.978 -3.086 0.432; H 5.022 -3.850 -0.424; O 1.062 2.449 3.135; H 0.919 2.315 4.084; H 0.681 1.649 2.714; O 0.460 -3.914 -0.688; H 0.794 -3.513 -1.528; H -0.106 -3.201 -0.318; O 0.969 -2.091 3.279; H 0.085 -2.516 3.200; H 0.812 -1.213 2.878; O 3.535 -1.248 -1.893; H 4.072 -1.885 -1.364; H 2.895 -0.891 -1.228; O 1.225 -2.452 -2.916; H 0.648 -1.704 -2.658; H 2.122 -2.129 -2.671; O 2.382 -3.197 1.192; H 1.713 -3.592 0.585; H 1.895 -2.910 2.004; O -0.824 -6.324 -1.000; H -0.363 -5.458 -0.879; H -0.440 -6.902 -0.325; O 5.013 0.754 -3.060; H 4.498 0.020 -2.642; H 5.537 0.321 -3.750; O -2.241 -0.259 3.522; H -2.967 -0.062 2.887; H -1.434 -0.004 3.029; O -1.667 -2.864 2.665; H -1.430 -2.571 1.761; H -1.992 -2.032 3.080; O -4.037 0.268 1.449; H -4.447 -0.554 1.141; H -3.254 0.397 0.862"}], "run_times": ["a search by a learned potential (OrbMol-v2, with a cheap continuum), with single points by B3LYP-D4 in C-PCM water in PySCF, 4 runs (2 to 11 atoms): 18 to 82 s each on 8 vCPUs (AMD EPYC).", "relaxation of the likeliest forms by B3LYP-D4 in C-PCM water, in PySCF, 5 runs (2 to 9 atoms): 16 to 148 s each on 4 vCPUs (AMD EPYC).", "a search by a learned potential (OrbMol-v2, with a cheap continuum), with single points and forces by B3LYP-D4 in C-PCM water in PySCF, 2 runs (11 to 12 atoms): 119 to 157 s each on 8 vCPUs (AMD EPYC).", "relaxation of the likeliest forms by B3LYP-D4 in C-PCM water, in PySCF, 3 runs (11 to 12 atoms): 195 to 230 s each on 8 vCPUs (AMD EPYC, Intel Xeon).", "a search by a learned potential (OrbMol-v2, with a cheap continuum and a closed-shell stand-in for the centre), with single points and forces by B3LYP-D4 in C-PCM water in PySCF, 2 runs (11 to 12 atoms): 128 to 150 s each on 8 vCPUs (AMD EPYC, Intel Xeon).", "vibrations by B3LYP-D4 in C-PCM water, in PySCF, 5 runs (2 to 9 atoms): 5 to 163 s each on 4 vCPUs (AMD EPYC).", "def2-TZVPD single points in PySCF, in four functionals in SMD water, and in ωB97M-V also in C-PCM and a vacuum, 9 runs (2 to 9 atoms): 9 to 247 s each on 4 vCPUs (AMD EPYC).", "a search for forms with more bound waters by a learned potential (OrbMol-v2, with a cheap continuum), with single points by B3LYP-D4 in C-PCM water in PySCF, 2 runs (11 to 12 atoms): 32 to 39 s each on 8 vCPUs (AMD EPYC, Intel Xeon).", "a search of outer waters by a learned potential (OrbMol-v2, with a cheap continuum), 6 runs (38 to 45 atoms): 374 to 795 s each on 32 vCPUs (AMD EPYC, Intel Xeon).", "relaxation with outer waters by B3LYP-D4 in C-PCM water, in PySCF, 9 runs (38 to 45 atoms): 313 to 1,713 s each on 16 vCPUs (AMD EPYC, Intel Xeon).", "a search of outer waters by a learned potential (OrbMol-v2, with a cheap continuum), with a closed-shell stand-in for the centre, 3 runs (42 to 45 atoms): 679 to 1,060 s each on 32 vCPUs (AMD EPYC, Intel Xeon).", "def2-TZVPD single points in PySCF, in three functionals in SMD water, 3 runs (42 to 45 atoms): 761 to 1,363 s each on 16 vCPUs (AMD EPYC, Intel Xeon).", "vibrations with outer waters by B3LYP-D4 in C-PCM water, in PySCF, 5 runs (38 to 44 atoms): 856 to 1,885 s each on 32 vCPUs (AMD EPYC, Intel Xeon).", "def2-TZVPD single points in PySCF, in three functionals in SMD water, 3 runs (38 atoms): 551 to 857 s each on 8 vCPUs (AMD EPYC, Intel Xeon).", "a search by a learned potential (OrbMol-v2, with a cheap continuum and a closed-shell stand-in for the centre), with single points by B3LYP-D4 in C-PCM water in PySCF (11 atoms): 66 s on 8 vCPUs (AMD EPYC)."]}